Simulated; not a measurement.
{"formula": "CaSiN2", "space_group": "Cmce", "property": "relaxed structure and formation energy", "method": {"name": "r²SCAN", "program": "dft", "known_error": "On compounds other than oxides and halides in our tests, it missed measured formation enthalpies by 0.06 eV per atom and volumes by 1.6% on average. Its competing phases and elements may have used any of our builds. Put on one zero, their energies agreed within 0.13 meV per atom in nine of ten, but about one magnetic run in fifty ended in another state."}, "notes": ["A learned potential took the relaxation's first steps, and DFT finished it. No distortion of lower symmetry was looked for, except any that an order of spins or orbitals brings, so the crystal may be unstable against one.", "The hull is built from a list of measured and predicted phases of these elements, in the same method. Most of those were relaxed by a learned potential and then loosely by DFT, which in a few left the potential's cell as it was.", "A label such as N1 counts that element's sites, in the structure's order.", "The formation energy is relative to fcc Ca, diamond Si and N₂ molecules.", "The gap in r²SCAN is typically 20 to 30% too narrow, by our tests."], "structure": {"cell": {"a": 5.403, "b": 10.911, "c": 6.81}, "sites": [["Ca", "8f", 0, 0.1761, 0.0711], ["Si", "8f", 0, 0.0612, 0.6425], ["N", "8e", 0.25, 0.3703, 0.25], ["N", "8f", 0, 0.0984, 0.3911]], "relaxed_in": "r²SCAN", "before_relaxation": {"source": "a calculated one from the Materials Project", "space_group": "Cmce", "cell": {"a": 5.443, "b": 11.046, "c": 6.843}, "sites": [["Ca", "8f", 0, 0.1759, 0.0724], ["Si", "8f", 0, 0.0617, 0.6425], ["N", "8e", 0.25, 0.3692, 0.25], ["N", "8f", 0, 0.0974, 0.3899]]}}, "values": {"formation_energy_eV_per_atom": -1.382, "energy_above_hull_meV_per_atom": 67, "cohesive_energy_eV_per_atom": 5.46, "band_gap_eV": 2.6, "gap_is_direct": false, "least_direct_gap_eV": 2.71, "density_g_per_cm3": 3.18, "volume_Å3_per_atom": 12.55, "magnetic_order": "none", "dimensions_of_bonding": 3, "is_polar": false, "nearest_neighbours_Å": {"Si–N": 1.71, "Ca–N": 2.34}, "neighbours": {"Ca": "8 N at 2.34 to 2.84 Å", "Si": "4 N (2 at 1.71 and 2 at 1.76 Å) and 1 Si at 2.36 Å [SiN₄ tetrahedron, angles 96 to 119°]", "N1": "2 Si at 1.71 Å (128° apart) and 4 Ca (2 at 2.62 and 2 at 2.79 Å)", "N2": "2 Si at 1.76 Å (84° apart) and 4 Ca (1 at 2.34, 1 at 2.75 and 2 at 2.84 Å)"}, "shortest_distances_of_other_pairs_Å": {"Ca–Si": 2.91, "Ca–Ca": 3.29}, "lowest_mixture_of_other_formulas": [{"formula": "Ca2Si5N8", "space_group": "Cc", "share_of_atoms": 0.536, "formation_energy_eV_per_atom": -1.41, "structure_is_from": "the Materials Project"}, {"formula": "Ca5Si2N6", "space_group": "C2/c", "share_of_atoms": 0.464, "formation_energy_eV_per_atom": -1.348, "structure_is_from": "the Materials Project"}], "energy_above_that_mixture_meV_per_atom": -1}, "measured": ["Measured on CaSiN2 (orthorhombic, Pbca): optical gap 4.16 eV (approximate value, diffuse reflection spectrum).", "Measured on CaSiN2 (Pbca): optical gap 4.5 eV (at an unstated temperature, by diffuse reflectance).", "Measured on CaSiN2 (orthorhombic, Pbca): optical gap 4.16 eV (powder, diffuse reflection spectrum).", "Measured on CaSiN2 (Pbca): volume 12.11 Å³/atom (150 K, diffraction)."], "notes_on_the_results": {"notes": ["Through its 8 N, Ca shares faces with 6 Ca and 1 Si, edges with 3 Si, and corners with 4 Ca and 7 Si. Through its 4 N, Si shares a face with 1 Ca, edges with 3 Ca and 1 Si, and corners with 7 Ca and 2 Si (Si–N–Si 128°).", "The crystal lies 67 meV per atom above another structure of this formula, one from our own calculations in space group P2_12_12_1. That structure has a formation energy of −1.449 eV per atom and 12.3 Å³ per atom, and is listed with 16 atoms in its primitive cell. On its own mesh of k-points, that structure's gap is 3.8 eV in r²SCAN.", "Another structure of this formula, a measured one (COD 4311197) in space group Pbca, lies 53 meV per atom below the crystal.", "No moments survive from a start with parallel spins.", "The band gap is indirect, from Γ to the zone-boundary point k = (0, 1, 0). The least direct gap lies at Γ. Here k is in the reciprocal axes of the conventional cell."]}, "run_times": {"relaxation_and_ground_state": ["The learned potential PET-MAD, first guess at the structure, which DFT may not use (16 atoms): 16 s on 4 vCPUs (AMD EPYC).", "r²SCAN single point, 2 runs (16 atoms): 17 s (72 k-points, spin-polarised) and 21 s (240 k-points) on 4 vCPUs.", "r²SCAN relaxation (16 atoms, 72 k-points, 6 steps): 11 s on 4 vCPUs (Intel Xeon 6975P-C).", "r²SCAN single point with band energies, 2 runs (16 atoms, 72 k-points): 7 s (bands at 17 k-points) and 15 s (bands at 72 k-points) on 4 vCPUs.", "Together these used 5.8 vCPU-minutes."]}}